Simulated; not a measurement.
{"formula": "BaYCuTeS2", "space_group": "Cmcm", "property": "Bader charges", "method": {"name": "r²SCAN+rVV10, with Bader's analysis of the density", "program": "our DFT code", "known_error": "In our tests on over 100 crystals, our DFT code's and VASP's mean charges of an element differed by 0.01 e in the median, and by about 0.3 e at most, in perchlorates, where our DFT code's match a calculation with all the electrons."}, "notes": ["A Bader charge is not an oxidation state: in a salt it's usually smaller, and in an alloy it also counts how the atoms share the space.", "Our own script averages the atoms' charges, and gives any maximum of the density on a bond between two like atoms of a non-metal or metalloid to those atoms.", "The values leave out spin–orbit coupling.", "The remaining notes are on the crystal's structure and ground state.", "r²SCAN+rVV10 puts Cu's and Ag's filled d levels too high, so such a compound's gap is typically 0.6 to 1.1 eV too narrow, and can close."], "values": {"mean_charges_e": {"Ba": 1.46, "Y": 1.97, "Cu": 0.26, "Te": -1.07, "S": -1.31}, "mean_basin_volumes_Å3": {"Ba": 27.7, "Y": 14.9, "Cu": 14.2, "Te": 39.6, "S": 32.4}}, "structure": {"cell": {"a": 4.093, "b": 14.381, "c": 10.97}, "sites": [["Ba", "4c", 0, 0.2197, 0.25], ["Y", "4a", 0, 0, 0], ["Cu", "4c", 0, 0.5239, 0.25], ["Te", "4c", 0, 0.9099, 0.25], ["S", "8f", 0, 0.3838, 0.5758]], "relaxed_in": "r²SCAN+rVV10", "starting_structure": "a calculated one from the Open Quantum Materials Database"}, "ground_state": {"method": "r²SCAN+rVV10", "program": "our DFT code", "energy_above_hull_meV_per_atom": 66, "magnetic_order": "none"}, "run_times": {"this_property": ["Our DFT code, r²SCAN+rVV10 single point with Bader charges (12 atoms, 144 k-points): 43 s on 4 vCPUs (AMD EPYC)."]}}